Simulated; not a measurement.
{"formula": "BaSe2", "space_group": "I4_1/amd", "property": "orbital make-up of the electronic states", "method": {"name": "r²SCAN+rVV10, with Löwdin's projections of the states", "program": "our DFT code", "known_error": "In our tests on 61 crystals, our DFT code and VASP agreed within 0.05 eV on a centre and 1 point on a share nine times in ten, but another choice of orbitals often changes a share by 10 to 60% of itself, and typically moves a centre by 0.1 eV, or by 0.3 for an early metal's d and 0.7 for a metal's p."}, "notes": ["Our DFT code projects the states on free atoms' orbitals, made orthogonal by Löwdin's method, and our own script averages over energy, so counts and shares are approximate.", "A shell's centre is the mean energy of the middle 80% of its filled states, over all its element's atoms, and its marks are the means around their 10% and 90% points. Its count includes its share of the bonds, so a formally empty shell has one too.", "Energies are from the valence-band top, and states are counted down to −17 eV. A shell may have gaps between its marks, so its centre is a mean and needn't be a level. Weight in a distant band can pull a mark far out, and the centre too.", "The shares of the highest filled and the lowest empty state are means over any states that are degenerate with them. Those within 0.3 eV can differ, since a flatter band nearby can outweigh that state.", "The rest of the states lies in shells that aren't named, such as most elements' outer s, or in no orbital, as between the atoms. Most metals' empty p shells aren't projected on, so their neighbours' counts and shares take in part of that weight.", "The empty d shell of Ba is projected on for the shares, and not for the counts.", "The d shell of Ba is wide enough to take in part of the neighbours' states, so its weight in the filled states can be too high.", "These states are calculated without spin–orbit coupling, which would split Ba 5p and Se 4p."], "caution": "The crystal's structure or ground state is in some doubt; see the notes after the results.", "structure": {"origin_choice": 2, "cell": {"a": 4.408, "c": 20.291}, "sites": [["Ba", "4a", 0, 0.75, 0.125], ["Se", "8e", 0, 0.25, 0.3151]], "relaxed_in": "r²SCAN+rVV10", "starting_structure": "a calculated one from the Alexandria database"}, "values": {"filled_shells": {"Ba 5p": {"electrons_per_atom": 6.0, "centre_eV": -12.95, "lower_mark_eV": -13.6, "upper_mark_eV": -12.3}, "Se 4p": {"electrons_per_atom": 4.8, "centre_eV": -2.42, "lower_mark_eV": -5.0, "upper_mark_eV": -0.7}}, "shares_within_0.3_eV_of_the_valence_band_top_percent": {"Se 4p": 92, "Ba 5d": 7, "the rest": 2}, "shares_within_0.3_eV_of_the_conduction_band_bottom_percent": {"Se 4p": 80, "Ba 5d": 7, "the rest": 14}, "shares_of_the_highest_filled_state_percent": {"Se 4p": 97, "Ba 5d": 2, "the rest": 1}, "shares_of_the_lowest_empty_state_percent": {"Se 4p": 77, "Ba 5d": 11, "the rest": 12}}, "ground_state": {"method": "r²SCAN+rVV10", "program": "our DFT code", "energy_above_hull_meV_per_atom": 63, "magnetic_order": "none"}, "notes_on_the_results": {"notes": ["The highest energy at which Ba 5p holds most of the states is −12.14 eV, and the next band begins 0.50 eV above that.", "The remaining notes are on the crystal's structure and ground state.", "Another structure of this formula, a measured one (COD 7221479) in space group C2/c, lies 52 meV per atom below the crystal.", "At its size, the gap in r²SCAN+rVV10 is typically 20 to 40% too narrow, by our tests, and can be under half the real one."]}, "run_times": {"this_property": ["Our DFT code, r²SCAN+rVV10 single point with density of states, 2 runs (6 atoms, 7×7×7 k-mesh, 13×13×13 k-mesh for the density of states): 12 to 20 s each on 16 vCPUs.", "Of these, the runs added for the analysis of the shells (methods run: r²SCAN+rVV10) used 3.2 vCPU-minutes.", "Of these, the runs added for the analysis of the band edges (methods run: r²SCAN+rVV10) used 5.3 vCPU-minutes.", "A calculation may also rest on runs that weren't added for it."]}}